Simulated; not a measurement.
{"material": "amorphous B₀.₈Si₀.₂O₁.₆ on SiGe", "family": "amorphous insulators on silicon, germanium and other cubic channels", "design": {"channel": "SiGe", "host": "B", "guest": "Si", "share": 0.2, "nitrogen": 0}, "what": "one periodic stack of amorphous B₀.₈Si₀.₂O₁.₆ and SiGe(001), with two interfaces", "formula": "B44Ge44O104Si55", "method": "A stack is periodic, with two abrupt interfaces on SiGe(001), and has no native oxide, interlayer, hydrogen or fixed charge. The insulator has just enough extra anions to take the electrons of the faces' cut bonds. The channel is an unstrained, ordered cell of eight atoms, and not a random alloy. The insulator was melted and quenched between the faces by the learned potential PET-MAD, with every mass set to 25 u, under restraints that keep the channel whole, its back bonds free of anions, the anions apart and the film unpolarised. Then r²SCAN relaxed it for up to about eight steps at one k-point, with the channel's inner planes held, and lined up the two sides by the potentials at their atoms. The insulator's edges are medians over 6 cells of the glass alone, which PET-MAD quenched and r²SCAN relaxed. They are from PBE0 with 1/ε∞ of exact exchange, in one snapshot of PET-MAD's zero-point and 300 K vibrations. The channel's edges are HSE06's at r²SCAN's lattice, with the valence edge raised as spin–orbit coupling raises r²SCAN's. The code is our DFT code, but for the channel's lattice and spin–orbit shift and the glass's ε∞, which are VASP's.", "check_against_measurements": {"summary": "This method failed its check, against internal photoemission from one group on 12 channels and photoemission from seven groups on silicon. Between channels, a change in the insulator's conduction edge over the channel's valence edge was 0.68 eV off (root mean square), where 0.5 was allowed and predicting no change gives 0.70. A change of insulator was 0.69 eV off for electrons, against 0.64, and 0.87 for holes, against 0.92. Without silica, both were about twice as far off as predicting no change. Against internal photoemission, the conduction edges of insulators other than silica lay 0.5 eV too low on silicon, on average, and 0.5 eV too high on germanium. Barriers for holes were 0.7 eV too high on average, and Al₂O₃'s and HfO₂'s on silicon 0.9 to 2.3 eV too high. Nine of the alloy channels weren't compared, SiGe among them. The channel's gap, which the barrier for electrons subtracts, is unchecked, as are the density, the permittivity and the bonds.", "properties": {}}, "caveats": ["The potential feels no long-range field, and it sets where the ions near the interface end up, and so the interface's dipole. Melting eight pairs again in r²SCAN moved their mean barriers by up to 0.7 eV, and the standard errors leave that out.", "A stack has a gap if r²SCAN gives it over 0.3 eV at its one k-point. The others are averaged in, and the mean is unsound if they are the majority.", "By our own rule, a cell is partly crystallised if its cations' strongest Bragg peak is over half a perfect crystal's. Glassy ones have 0.15 to 0.4 of it, and some lie between.", "The hybrid's gaps of these glasses can miss those of real films by about 2 eV either way. Silica's is 9.9 eV against a measured 8.9 (Afanas'ev and Stesmans, 2000)."], "this_stack": {"electron_barrier_ev": 4.912, "hole_barrier_ev": 4.591, "r2scan_gap_at_one_k_point_ev": 0.035}, "mean_of_all_stacks": {"electron_barrier_ev": 3.948, "hole_barrier_ev": 5.555, "percent_with_a_gap": 70.0}, "partly_crystallised": false, "strongest_bragg_peak_of_the_cations": 0.132, "mean_atom_of_the_channel_faces": {"bonds_to_insulator_anions": 1.875, "bonds_to_insulator_cations": 0.0, "bonds_along_the_face": 0.0, "share_with_under_four_bonds": 0.25}, "largest_force_left_ev_angstrom": 0.085, "quench_ps": 13.8, "structure_from_learned_potential": {"lattice_angstrom": [[11.106, 0.0, 0.0], [0.0, 11.106, 0.0], [0.0, 0.0, 33.722]], "sites_fractional": [["Si", 0.0004, 0.9676, 0.4153], ["Ge", 0.2477, 0.2635, 0.4062], ["Si", 0.0169, 0.5501, 0.4313], ["Ge", 0.2443, 0.7072, 0.4074], ["Si", 0.5405, 0.0188, 0.4176], ["Ge", 0.7464, 0.231, 0.4118], ["Si", 0.495, 0.5005, 0.4082], ["Ge", 0.7818, 0.7708, 0.4105], ["Si", 0.1071, 0.3883, 0.3708], ["Ge", 0.3898, 0.1212, 0.3752], ["Si", 0.1276, 0.8628, 0.372], ["Ge", 0.3807, 0.611, 0.3623], ["Si", 0.6283, 0.3743, 0.3723], ["Ge", 0.8972, 0.1184, 0.3733], ["Si", 0.6271, 0.8774, 0.3726], ["Ge", 0.8979, 0.6197, 0.3733], ["Si", 0.0063, 0.2497, 0.3298], ["Ge", 0.2503, 0.0003, 0.3325], ["Si", 0.0058, 0.7484, 0.3292], ["Ge", 0.2402, 0.4918, 0.3267], ["Si", 0.5044, 0.2512, 0.3307], ["Ge", 0.7525, 0.0033, 0.331], ["Si", 0.5067, 0.7526, 0.3297], ["Ge", 0.7529, 0.5036, 0.3319], ["Si", 0.1223, 0.125, 0.2882], ["Ge", 0.3778, 0.375, 0.2882], ["Si", 0.1223, 0.625, 0.2882], ["Ge", 0.3778, 0.875, 0.2882], ["Si", 0.6223, 0.125, 0.2882], ["Ge", 0.8778, 0.375, 0.2882], ["Si", 0.6223, 0.625, 0.2882], ["Ge", 0.8778, 0.875, 0.2882], ["Si", 0.0027, 0.0, 0.247], ["Ge", 0.2472, 0.25, 0.247], ["Si", 0.0027, 0.5, 0.247], ["Ge", 0.2472, 0.75, 0.247], ["Si", 0.5027, 0.0, 0.247], ["Ge", 0.7472, 0.25, 0.247], ["Si", 0.5027, 0.5, 0.247], ["Ge", 0.7472, 0.75, 0.247], ["Si", 0.1223, 0.375, 0.2058], ["Ge", 0.3778, 0.125, 0.2058], ["Si", 0.1223, 0.875, 0.2058], ["Ge", 0.3778, 0.625, 0.2058], ["Si", 0.6223, 0.375, 0.2058], ["Ge", 0.8778, 0.125, 0.2058], ["Si", 0.6223, 0.875, 0.2058], ["Ge", 0.8778, 0.625, 0.2058], ["Si", 0.0027, 0.25, 0.1647], ["Ge", 0.2472, 0.0, 0.1647], ["Si", 0.0027, 0.75, 0.1647], ["Ge", 0.2472, 0.5, 0.1647], ["Si", 0.5027, 0.25, 0.1647], ["Ge", 0.7472, 0.0, 0.1647], ["Si", 0.5027, 0.75, 0.1647], ["Ge", 0.7472, 0.5, 0.1647], ["Si", 0.1223, 0.125, 0.1235], ["Ge", 0.3778, 0.375, 0.1235], ["Si", 0.1223, 0.625, 0.1235], ["Ge", 0.3778, 0.875, 0.1235], ["Si", 0.6223, 0.125, 0.1235], ["Ge", 0.8778, 0.375, 0.1235], ["Si", 0.6223, 0.625, 0.1235], ["Ge", 0.8778, 0.875, 0.1235], ["Si", 0.0033, 0.0015, 0.0795], ["Ge", 0.2585, 0.2369, 0.0846], ["Si", 0.0057, 0.4986, 0.0849], ["Ge", 0.2367, 0.7595, 0.0812], ["Si", 0.5025, 0.003, 0.081], ["Ge", 0.7517, 0.2429, 0.0817], ["Si", 0.501, 0.5054, 0.0831], ["Ge", 0.7478, 0.7512, 0.0852], ["Si", 0.1321, 0.3692, 0.0508], ["Ge", 0.3721, 0.1151, 0.037], ["Si", 0.1188, 0.8793, 0.0347], ["Ge", 0.3687, 0.6328, 0.0428], ["Si", 0.6153, 0.3669, 0.0462], ["Ge", 0.8902, 0.1372, 0.0362], ["Si", 0.6425, 0.8897, 0.0442], ["Ge", 0.882, 0.6261, 0.047], ["Si", 0.0315, 0.2702, 0.0011], ["Ge", 0.2211, 0.0303, 0.9852], ["Si", 0.9773, 0.7485, 0.9997], ["Ge", 0.2678, 0.4721, 0.0087], ["Si", 0.4777, 0.273, 0.003], ["Ge", 0.7794, 0.9822, 0.9959], ["Si", 0.5678, 0.7486, 0.0006], ["Ge", 0.7353, 0.508, 0.0102], ["B", 0.4822, 0.5422, 0.8017], ["O", 0.2669, 0.122, 0.8871], ["O", 0.0731, 0.6522, 0.6014], ["O", 0.9437, 0.0715, 0.4971], ["B", 0.0587, 0.5572, 0.6259], ["O", 0.2238, 0.2472, 0.457], ["O", 0.6362, 0.1233, 0.4279], ["O", 0.1326, 0.8486, 0.5837], ["B", 0.5195, 0.3342, 0.7], ["Si", 0.4479, 0.675, 0.4685], ["O", 0.198, 0.5154, 0.9643], ["O", 0.624, 0.7865, 0.958], ["O", 0.883, 0.8891, 0.427], ["O", 0.9467, 0.1279, 0.7099], ["O", 0.7015, 0.1913, 0.918], ["B", 0.698, 0.8477, 0.6029], ["B", 0.2892, 0.482, 0.7627], ["B", 0.2564, 0.2445, 0.8869], ["B", 0.0499, 0.4008, 0.5736], ["B", 0.6739, 0.1102, 0.5344], ["O", 0.7375, 0.0401, 0.5088], ["B", 0.3751, 0.488, 0.6949], ["B", 0.629, 0.274, 0.9356], ["O", 0.348, 0.1735, 0.6424], ["O", 0.1195, 0.1664, 0.9845], ["O", 0.6453, 0.3963, 0.9318], ["B", 0.8543, 0.3989, 0.4631], ["O", 0.3852, 0.2756, 0.81], ["B", 0.302, 0.2487, 0.4889], ["O", 0.4833, 0.9551, 0.757], ["O", 0.9655, 0.4183, 0.722], ["B", 0.3352, 0.0825, 0.61], ["O", 0.3358, 0.1459, 0.5063], ["O", 0.3715, 0.5436, 0.7852], ["O", 0.6251, 0.6433, 0.6827], ["Si", 0.3684, 0.7066, 0.6522], ["B", 0.0563, 0.0206, 0.492], ["O", 0.7464, 0.711, 0.4578], ["Si", 0.5007, 0.8921, 0.8697], ["B", 0.4218, 0.1513, 0.6722], ["O", 0.3773, 0.8248, 0.6805], ["O", 0.5292, 0.7533, 0.8853], ["O", 0.4958, 0.6889, 0.6296], ["B", 0.1789, 0.0448, 0.7361], ["O", 0.971, 0.6412, 0.4663], ["B", 0.6346, 0.2208, 0.8294], ["O", 0.9931, 0.3898, 0.9741], ["O", 0.1751, 0.4734, 0.777], ["O", 0.3165, 0.4363, 0.7267], ["O", 0.2652, 0.7175, 0.6192], ["O", 0.1418, 0.0471, 0.6972], ["O", 0.8802, 0.8508, 0.9874], ["O", 0.5318, 0.8883, 0.823], ["O", 0.6987, 0.7477, 0.6263], ["O", 0.5125, 0.7749, 0.4955], ["B", 0.432, 0.2855, 0.8479], ["B", 0.3916, 0.026, 0.7384], ["B", 0.4887, 0.9705, 0.7962], ["O", 0.0884, 0.998, 0.4529], ["O", 0.8162, 0.995, 0.8983], ["O", 0.056, 0.5659, 0.6663], ["Si", 0.057, 0.5095, 0.9525], ["O", 0.9098, 0.0298, 0.7825], ["B", 0.2643, 0.9994, 0.8849], ["O", 0.8785, 0.8779, 0.5137], ["B", 0.9459, 0.0791, 0.6179], ["O", 0.7083, 0.132, 0.8436], ["O", 0.6608, 0.9578, 0.6164], ["O", 0.4924, 0.9555, 0.4571], ["B", 0.5941, 0.3588, 0.7734], ["O", 0.3444, 0.3577, 0.5026], ["O", 0.4671, 0.4254, 0.6784], ["O", 0.5689, 0.1604, 0.5216], ["O", 0.4125, 0.0333, 0.692], ["O", 0.3635, 0.9287, 0.8805], ["B", 0.3857, 0.4464, 0.4791], ["O", 0.4251, 0.1167, 0.5813], ["O", 0.069, 0.6199, 0.8145], ["B", 0.6077, 0.6924, 0.646], ["O", 0.701, 0.5991, 0.9343], ["B", 0.1153, 0.4133, 0.8821], ["O", 0.3807, 0.3745, 0.9899], ["O", 0.9842, 0.0312, 0.5828], ["O", 0.996, 0.8339, 0.7894], ["O", 0.3328, 0.7442, 0.4493], ["O", 0.0481, 0.4912, 0.9051], ["O", 0.832, 0.5863, 0.6871], ["O", 0.5843, 0.9881, 0.8937], ["B", 0.5303, 0.6436, 0.8661], ["O", 0.7773, 0.7817, 0.9084], ["O", 0.8277, 0.0806, 0.6284], ["O", 0.9279, 0.2683, 0.772], ["O", 0.8422, 0.6566, 0.7955], ["O", 0.4055, 0.558, 0.4944], ["O", 0.029, 0.1176, 0.6446], ["O", 0.3899, 0.1535, 0.7513], ["Si", 0.836, 0.6313, 0.4852], ["B", 0.4876, 0.8963, 0.4931], ["B", 0.1302, 0.5137, 0.8123], ["O", 0.1296, 0.9928, 0.5225], ["Si", 0.9728, 0.1373, 0.7572], ["O", 0.1588, 0.9386, 0.8918], ["O", 0.0016, 0.6401, 0.9668], ["O", 0.4227, 0.7378, 0.0053], ["B", 0.4054, 0.1687, 0.7901], ["O", 0.748, 0.8468, 0.5663], ["O", 0.153, 0.3045, 0.8978], ["Si", 0.1224, 0.9902, 0.5712], ["O", 0.0441, 0.4423, 0.61], ["O", 0.3361, 0.5957, 0.6814], ["B", 0.38, 0.938, 0.6652], ["O", 0.3612, 0.9628, 0.6274], ["O", 0.4572, 0.9537, 0.5266], ["O", 0.643, 0.258, 0.7912], ["O", 0.1444, 0.4393, 0.8442], ["O", 0.8256, 0.6786, 0.5304], ["B", 0.1586, 0.7435, 0.6017], ["O", 0.0034, 0.6497, 0.7383], ["O", 0.539, 0.6154, 0.4352], ["O", 0.7077, 0.6043, 0.7445], ["O", 0.5024, 0.6358, 0.8276], ["O", 0.568, 0.4557, 0.7976], ["O", 0.2178, 0.0768, 0.5912], ["B", 0.8514, 0.8767, 0.9], ["O", 0.9656, 0.4172, 0.4449], ["B", 0.791, 0.5701, 0.772], ["O", 0.41, 0.4187, 0.4389], ["O", 0.5513, 0.2691, 0.8559], ["O", 0.512, 0.2184, 0.6884], ["O", 0.7919, 0.295, 0.4575], ["O", 0.6159, 0.6161, 0.0131], ["B", 0.7316, 0.0546, 0.6047], ["O", 0.4464, 0.0761, 0.814], ["B", 0.6964, 0.7255, 0.9315], ["O", 0.1164, 0.1112, 0.7641], ["B", 0.0503, 0.9243, 0.8743], ["B", 0.9082, 0.3787, 0.7556], ["O", 0.555, 0.5381, 0.887], ["O", 0.5512, 0.2295, 0.9639], ["O", 0.0537, 0.3558, 0.5407], ["B", 0.9741, 0.947, 0.8037], ["O", 0.0206, 0.9801, 0.8397], ["O", 0.5822, 0.365, 0.7336], ["Si", 0.6989, 0.0762, 0.8881], ["Si", 0.9662, 0.5544, 0.7035], ["B", 0.8165, 0.7995, 0.5374], ["O", 0.1587, 0.5801, 0.427], ["O", 0.9695, 0.8512, 0.8939], ["Si", 0.4429, 0.0985, 0.5355], ["B", 0.723, 0.6115, 0.7042], ["O", 0.2749, 0.9774, 0.7459], ["O", 0.8298, 0.453, 0.7758], ["Si", 0.9807, 0.6917, 0.784], ["O", 0.7115, 0.125, 0.5726], ["B", 0.0373, 0.0988, 0.6839], ["B", 0.6325, 0.5103, 0.9167], ["O", 0.3568, 0.3124, 0.8787], ["O", 0.8009, 0.4886, 0.4848], ["B", 0.8522, 0.9977, 0.5078]]}, "structure_after_r2scan": {"lattice_angstrom": [[11.106, 0.0, 0.0], [0.0, 11.106, 0.0], [0.0, 0.0, 33.722]], "sites_fractional": [["Si", 0.9869, 0.9725, 0.412], ["Ge", 0.2421, 0.279, 0.404], ["Si", 0.9954, 0.5628, 0.4302], ["Ge", 0.2296, 0.7095, 0.4057], ["Si", 0.5301, 0.0182, 0.4164], ["Ge", 0.7349, 0.2314, 0.4115], ["Si", 0.4777, 0.4964, 0.4064], ["Ge", 0.7664, 0.7779, 0.4085], ["Si", 0.0994, 0.3918, 0.3671], ["Ge", 0.3816, 0.126, 0.3756], ["Si", 0.1203, 0.8671, 0.3711], ["Ge", 0.3703, 0.615, 0.3614], ["Si", 0.6197, 0.3736, 0.3725], ["Ge", 0.8865, 0.1243, 0.3727], ["Si", 0.6166, 0.8808, 0.3703], ["Ge", 0.8839, 0.6265, 0.3723], ["Si", 0.0019, 0.2474, 0.3287], ["Ge", 0.2483, 0.0002, 0.3319], ["Si", 0.0022, 0.7477, 0.3287], ["Ge", 0.2371, 0.4906, 0.3252], ["Si", 0.5004, 0.2491, 0.3303], ["Ge", 0.7497, 0.0026, 0.3301], ["Si", 0.5025, 0.7509, 0.3286], ["Ge", 0.7483, 0.5007, 0.3316], ["Si", 0.1223, 0.125, 0.2882], ["Ge", 0.3778, 0.375, 0.2882], ["Si", 0.1223, 0.625, 0.2882], ["Ge", 0.3778, 0.875, 0.2882], ["Si", 0.6223, 0.125, 0.2882], ["Ge", 0.8778, 0.375, 0.2882], ["Si", 0.6223, 0.625, 0.2882], ["Ge", 0.8778, 0.875, 0.2882], ["Si", 0.0027, 0.0, 0.247], ["Ge", 0.2472, 0.25, 0.247], ["Si", 0.0027, 0.5, 0.247], ["Ge", 0.2472, 0.75, 0.247], ["Si", 0.5027, 0.0, 0.247], ["Ge", 0.7472, 0.25, 0.247], ["Si", 0.5027, 0.5, 0.247], ["Ge", 0.7472, 0.75, 0.247], ["Si", 0.1223, 0.375, 0.2058], ["Ge", 0.3778, 0.125, 0.2058], ["Si", 0.1223, 0.875, 0.2058], ["Ge", 0.3778, 0.625, 0.2058], ["Si", 0.6223, 0.375, 0.2058], ["Ge", 0.8778, 0.125, 0.2058], ["Si", 0.6223, 0.875, 0.2058], ["Ge", 0.8778, 0.625, 0.2058], ["Si", 0.0027, 0.25, 0.1647], ["Ge", 0.2472, 0.0, 0.1647], ["Si", 0.0027, 0.75, 0.1647], ["Ge", 0.2472, 0.5, 0.1647], ["Si", 0.5027, 0.25, 0.1647], ["Ge", 0.7472, 0.0, 0.1647], ["Si", 0.5027, 0.75, 0.1647], ["Ge", 0.7472, 0.5, 0.1647], ["Si", 0.1223, 0.125, 0.1235], ["Ge", 0.3778, 0.375, 0.1235], ["Si", 0.1223, 0.625, 0.1235], ["Ge", 0.3778, 0.875, 0.1235], ["Si", 0.6223, 0.125, 0.1235], ["Ge", 0.8778, 0.375, 0.1235], ["Si", 0.6223, 0.625, 0.1235], ["Ge", 0.8778, 0.875, 0.1235], ["Si", 0.0018, 0.0008, 0.0792], ["Ge", 0.2585, 0.2371, 0.0841], ["Si", 0.0063, 0.4978, 0.0851], ["Ge", 0.2367, 0.7598, 0.0805], ["Si", 0.5015, 0.0025, 0.0802], ["Ge", 0.7495, 0.2436, 0.0819], ["Si", 0.499, 0.5078, 0.0823], ["Ge", 0.7458, 0.7515, 0.085], ["Si", 0.1318, 0.3697, 0.05], ["Ge", 0.3683, 0.1123, 0.0356], ["Si", 0.1207, 0.8848, 0.034], ["Ge", 0.3644, 0.6316, 0.0404], ["Si", 0.6094, 0.362, 0.0454], ["Ge", 0.8877, 0.1401, 0.0361], ["Si", 0.6354, 0.8816, 0.0425], ["Ge", 0.8856, 0.6288, 0.0472], ["Si", 0.0286, 0.2707, 0.0011], ["Ge", 0.2162, 0.0336, 0.9831], ["Si", 0.9761, 0.7549, 0.9997], ["Ge", 0.2632, 0.4718, 0.0062], ["Si", 0.471, 0.2721, 0.001], ["Ge", 0.7808, 0.9775, 0.999], ["Si", 0.5615, 0.7473, 0.9954], ["Ge", 0.7281, 0.5134, 0.0179], ["B", 0.4039, 0.5549, 0.799], ["O", 0.2478, 0.1396, 0.8881], ["O", 0.0124, 0.6931, 0.606], ["O", 0.9053, 0.0685, 0.4899], ["B", 0.9912, 0.5921, 0.6272], ["O", 0.1906, 0.2497, 0.4519], ["O", 0.6308, 0.1174, 0.4272], ["O", 0.0728, 0.8811, 0.5824], ["B", 0.4405, 0.3519, 0.6971], ["Si", 0.4285, 0.6682, 0.4681], ["O", 0.1894, 0.5087, 0.9614], ["O", 0.6066, 0.7924, 0.9521], ["O", 0.8711, 0.8923, 0.4235], ["O", 0.8823, 0.152, 0.7057], ["O", 0.6543, 0.202, 0.9043], ["B", 0.6752, 0.821, 0.6037], ["B", 0.2145, 0.5029, 0.7568], ["B", 0.2101, 0.2569, 0.8848], ["B", 0.9776, 0.4567, 0.5693], ["B", 0.6333, 0.0975, 0.5345], ["O", 0.7083, 0.0315, 0.5114], ["B", 0.2882, 0.5039, 0.6875], ["B", 0.5971, 0.2819, 0.9283], ["O", 0.3166, 0.1899, 0.6355], ["O", 0.1149, 0.1716, 0.9809], ["O", 0.6025, 0.4041, 0.9235], ["B", 0.8355, 0.4079, 0.4603], ["O", 0.3172, 0.2821, 0.8028], ["B", 0.2717, 0.2424, 0.4828], ["O", 0.4107, 0.9583, 0.7516], ["O", 0.9057, 0.4294, 0.7213], ["B", 0.2896, 0.1004, 0.6044], ["O", 0.3104, 0.1354, 0.4953], ["O", 0.311, 0.5598, 0.7733], ["O", 0.5577, 0.6405, 0.679], ["Si", 0.3131, 0.7187, 0.6429], ["B", 0.0241, 0.0331, 0.4882], ["O", 0.7266, 0.7242, 0.4562], ["Si", 0.4387, 0.8985, 0.8653], ["B", 0.3798, 0.1636, 0.6673], ["O", 0.3306, 0.8358, 0.6714], ["O", 0.4699, 0.7617, 0.8816], ["O", 0.4418, 0.6874, 0.6226], ["B", 0.1171, 0.066, 0.7247], ["O", 0.9499, 0.6524, 0.4655], ["B", 0.5645, 0.2288, 0.8199], ["O", 0.9827, 0.392, 0.9757], ["O", 0.1121, 0.4843, 0.7778], ["O", 0.2162, 0.4678, 0.7184], ["O", 0.2184, 0.7432, 0.6077], ["O", 0.0758, 0.0804, 0.6865], ["O", 0.8754, 0.8506, 0.9838], ["O", 0.4571, 0.8923, 0.8177], ["O", 0.6516, 0.7122, 0.6197], ["O", 0.4936, 0.7678, 0.4947], ["B", 0.3664, 0.2971, 0.8402], ["B", 0.3276, 0.0338, 0.731], ["B", 0.4123, 0.9738, 0.7911], ["O", 0.0683, 0.0091, 0.4504], ["O", 0.7617, 0.0045, 0.8817], ["O", 0.9878, 0.5889, 0.6673], ["Si", 0.0461, 0.5108, 0.9534], ["O", 0.8624, 0.0358, 0.7762], ["B", 0.2183, 0.0205, 0.8848], ["O", 0.8585, 0.8785, 0.5155], ["B", 0.8891, 0.1023, 0.613], ["O", 0.6379, 0.1363, 0.8308], ["O", 0.6193, 0.9249, 0.6152], ["O", 0.4849, 0.9454, 0.4545], ["B", 0.5145, 0.3796, 0.7697], ["O", 0.3157, 0.3489, 0.4981], ["O", 0.375, 0.4283, 0.6736], ["O", 0.5371, 0.1526, 0.5169], ["O", 0.3681, 0.0441, 0.685], ["O", 0.3027, 0.933, 0.8784], ["B", 0.3566, 0.4401, 0.4758], ["O", 0.3718, 0.1261, 0.5724], ["O", 0.9936, 0.6187, 0.8155], ["B", 0.5508, 0.6796, 0.6406], ["O", 0.6633, 0.6074, 0.9207], ["B", 0.0605, 0.4119, 0.8813], ["O", 0.374, 0.3721, 0.9872], ["O", 0.9352, 0.0707, 0.5769], ["O", 0.9198, 0.8362, 0.7928], ["O", 0.3174, 0.7415, 0.4482], ["O", 0.019, 0.499, 0.9066], ["O", 0.7644, 0.5921, 0.6873], ["O", 0.5282, 0.997, 0.8855], ["B", 0.4578, 0.6492, 0.8647], ["O", 0.7332, 0.7925, 0.8957], ["O", 0.7808, 0.0585, 0.6257], ["O", 0.8668, 0.2776, 0.7702], ["O", 0.7671, 0.6569, 0.796], ["O", 0.3781, 0.5499, 0.4916], ["O", 0.9538, 0.1699, 0.6389], ["O", 0.324, 0.1593, 0.7445], ["Si", 0.8133, 0.6405, 0.4834], ["B", 0.468, 0.889, 0.4908], ["B", 0.0574, 0.5139, 0.8124], ["O", 0.0931, 0.0204, 0.5205], ["Si", 0.9166, 0.1514, 0.7527], ["O", 0.1025, 0.9829, 0.8903], ["O", 0.9998, 0.6446, 0.9678], ["O", 0.4176, 0.7319, 0.0012], ["B", 0.3333, 0.1736, 0.7837], ["O", 0.764, 0.8369, 0.5758], ["O", 0.101, 0.3025, 0.8962], ["Si", 0.0729, 0.0215, 0.5689], ["O", 0.9685, 0.4849, 0.6069], ["O", 0.2626, 0.6104, 0.6699], ["B", 0.3348, 0.9507, 0.6575], ["O", 0.3138, 0.9789, 0.6201], ["O", 0.4253, 0.9485, 0.5224], ["O", 0.5679, 0.2744, 0.7824], ["O", 0.0623, 0.4292, 0.8417], ["O", 0.802, 0.6788, 0.5294], ["B", 0.1034, 0.7754, 0.5994], ["O", 0.9308, 0.6598, 0.74], ["O", 0.521, 0.6055, 0.4357], ["O", 0.6352, 0.6138, 0.743], ["O", 0.4055, 0.6395, 0.8286], ["O", 0.4939, 0.4701, 0.7972], ["O", 0.1664, 0.1056, 0.5906], ["B", 0.8034, 0.8904, 0.8883], ["O", 0.9461, 0.428, 0.4418], ["B", 0.7173, 0.5754, 0.7705], ["O", 0.3797, 0.4149, 0.4344], ["O", 0.4838, 0.2716, 0.8479], ["O", 0.4602, 0.2357, 0.6867], ["O", 0.7793, 0.2994, 0.4566], ["O", 0.6159, 0.6125, 0.0021], ["B", 0.6824, 0.0277, 0.6043], ["O", 0.3662, 0.0787, 0.8079], ["B", 0.6638, 0.7315, 0.9216], ["O", 0.0619, 0.1294, 0.755], ["B", 0.0048, 0.9514, 0.8689], ["B", 0.8433, 0.3873, 0.7536], ["O", 0.4919, 0.5457, 0.8844], ["O", 0.5447, 0.2317, 0.9617], ["O", 0.9855, 0.4262, 0.5346], ["B", 0.9218, 0.9565, 0.8003], ["O", 0.9871, 0.9983, 0.8319], ["O", 0.4874, 0.3998, 0.7312], ["Si", 0.6413, 0.0844, 0.8761], ["Si", 0.8992, 0.5669, 0.7042], ["B", 0.8072, 0.797, 0.541], ["O", 0.1383, 0.5858, 0.4244], ["O", 0.9243, 0.8732, 0.886], ["Si", 0.4075, 0.0941, 0.529], ["B", 0.6532, 0.6151, 0.703], ["O", 0.2082, 0.988, 0.7311], ["O", 0.7568, 0.4579, 0.7712], ["Si", 0.9058, 0.6949, 0.7863], ["O", 0.6457, 0.1012, 0.5745], ["B", 0.9692, 0.1362, 0.6774], ["B", 0.5849, 0.5188, 0.9093], ["O", 0.2931, 0.3365, 0.87], ["O", 0.775, 0.4994, 0.4788], ["B", 0.8238, 0.9947, 0.5076]]}, "definitions": "The barrier for holes is the channel's valence edge less the insulator's, and that for electrons is the insulator's conduction edge less the channel's. By our own rule, the glass's valence edge passes over one filled level for every 20 anions, which in oxides usually puts it 0.2 to 0.7 eV under the highest, and with nitrogen can put it further. Its conduction edge passes over up to as many empty levels that are spread over fewer than ten atoms.", "run_times": ["r²SCAN and HSE06 on the channel's crystal in our DFT code (8 atoms): 40 s on 16 vCPUs (AMD EPYC).", "melt, quench and vibrations of the glass with PET-MAD, 6 runs (130 atoms): 3,027 to 3,882 s each on 4 vCPUs (AMD EPYC).", "r²SCAN relaxation of the glass in our DFT code, 6 runs (130 atoms): 197 to 810 s each on 16 vCPUs (AMD EPYC, Intel Xeon).", "levels of the glass in our DFT code, once with HSE06 and twice with dielectric-dependent PBE0, 6 runs (130 atoms): 247 to 446 s each on 16 vCPUs (AMD EPYC).", "melt and quench of the insulator on the channel with PET-MAD, 10 runs (247 atoms): 593 to 1,406 s each on 16 vCPUs (AMD EPYC, Intel Xeon).", "r²SCAN relaxation of the stack in our DFT code, 10 runs (247 atoms): 156 to 352 s each on 16 vCPUs (AMD EPYC, Intel Xeon)."]}